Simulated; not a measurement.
{"material": "amorphous SiO₂/largely crystalline HfO₂ with an oxide layer of 75% Sm and 25% P", "family": "dipole layers between amorphous silica and largely crystalline hafnia", "design": {"dopant": "Sm", "codopant": "P", "share": 25}, "added_cations_1e14_per_cm2": {"P": 1.81, "Sm": 5.44}, "method": "Learned potentials made this structure. NEP89 quenched the two films, and PET-MAD relaxed them, and then, with every mass set to 25 u, melted the middle of the stack at 5000 K, held it at 3200 K for 4.5 ps, cooled it to 1400 K in 9 ps and then to 100 K, and relaxed it. r²SCAN in our DFT code at 500 eV (PAW, Γ point, dipole correction) then relaxed it for up to 12 steps, towards 0.12 eV/Å. Atoms tagged 0 stayed where the potentials put them, and those tagged 2 moved as one body. The undoped stacks' and crystalline oxides' values were calculated beforehand in our DFT code, with the same PAW files. A threshold shift is the vacuum step of a blank, which is the same stack with a layer of HfO₂, less this stack's. The learned potential is poor for open 4f shells, so it melted Y in place of Sm, and only the DFT relaxation tells the two apart. There Sm is trivalent, with its 4f electrons held in the core, so their levels are left out of the gap. In trials with P alone, no chain of bonds joined the silica to the hafnia in 3 of 16 cells. The shift of such a cell is that of two separate faces with the oxide between them, and not of a bonded gate stack.", "check_against_measurements": "This method missed its check: for six elements, differences between mean shifts were 0.32 V off, where 0.25 was allowed and predicting no change gives 0.44. That supports a large change's direction, and not its size. The other quantities are unchecked. No measured shift was compared for P. No measured shift was compared for Sm.", "limits": "There is no silicon channel, gate metal or fixed charge, and the layer was put at the interface by hand. The potentials have no explicit long-range electrostatics. PET-MAD's energies favour large dipoles more than r²SCAN's do, so it probably exaggerates differences between layers. The slab's free faces can set its gap. The melt's height is fixed by an assumed volume for each oxide, which the added thickness mostly repeats.", "note": "This is one small glass. Its step scatters from glass to glass by 0.6 to 1.2 V, depending on the layer, so only the mean of many is a prediction. A state's shares are as our DFT code divides it among the atoms, and another division would give other shares.", "caution": "Some of these results are doubtful; see the notes after them.", "zero_of_the_shifts": "The blank only adds HfO₂ to HfO₂, which should shift nothing, yet its vacuum step lies 0.26 ± 0.05 V from that of the stack with no layer, for an unknown cause. So the zero of these shifts is unsure by about that much, and those from the blank were mostly more negative than the measured ones.", "threshold_shift_of_all_cells_V": {"mean": -0.531, "standard_error": 0.08, "cells": 126, "mean_from_the_stack_with_no_layer": -0.278}, "r2SCAN": {"vacuum_step_hafnia_less_silica_eV": -0.697, "slab_gap_eV": 4.146, "highest_filled_state_shares": {"O": 0.96, "Si": 0.0, "Hf": 0.04, "Sm": 0.01, "P": 0.0}, "lowest_empty_state_shares": {"O": 0.4, "Si": 0.0, "Hf": 0.58, "Sm": 0.01, "P": 0.0}, "threshold_shift_V": -0.887, "largest_force_left_eV_per_angstrom": 0.115, "dopants": {"P": {"effective_coordination_number": 3.98, "oxygen_bond_angstrom": 1.543, "share_of_its_oxygens_on_Si": 0.0, "share_of_its_oxygens_on_Hf": 0.25}, "Sm": {"effective_coordination_number": 5.46, "oxygen_bond_angstrom": 2.313, "share_of_its_oxygens_on_Si": 0.27, "share_of_its_oxygens_on_Hf": 0.54}}, "Si_O_Si_bridges": 45, "oxygens_on_one_Si": 6, "O_O_bonds": 0}, "structure_from_the_learned_potentials": {"cell_angstrom": [10.5, 10.5, 30.0], "elements": "O O Si O O O O Si O O O Si O O O Si O Si Si O O O O O O O Si O Si Si O O O Si O O Si O Si O Si O O O O Si O O Si O Si O O O O Si O O Si O O Si Si O O Si Si O Si Si O O O Hf O Hf O Hf Hf Hf Hf Hf O O O O O Hf O O O O O O O Hf O Hf O Hf O Hf O O Hf O Hf O Hf O O O Hf O O O O Hf O O O O O Hf O Hf Hf O O O Hf O Hf O O O O Hf O Hf O O O O O Sm O O O O O O P O O Sm Sm O Sm Sm O O O Sm P O", "tags": "0111011001111001111101001101100101010000011001100000110001111011000011011112221212222212111212112221222111221211112221221212112112111111222221211111111111111111111111", "positions_angstrom": [[8.967, 6.445, 8.467], [10.114, 0.171, 13.042], [1.007, 3.06, 12.158], [5.115, 6.726, 10.035], [9.405, 0.626, 8.353], [1.074, 3.583, 13.67], [9.16, 5.024, 10.543], [9.169, 3.607, 6.598], [5.308, 5.463, 5.639], [7.232, 3.675, 11.692], [7.882, 9.167, 12.822], [6.892, 8.621, 11.598], [3.513, 7.512, 11.868], [7.286, 8.563, 8.231], [1.901, 3.538, 7.88], [0.906, 0.184, 12.024], [8.581, 0.301, 10.92], [2.026, 4.336, 9.315], [9.649, 10.384, 9.75], [2.862, 9.304, 9.897], [4.008, 9.13, 7.72], [3.61, 4.726, 9.437], [6.119, 5.39, 8.072], [0.86, 5.498, 9.14], [4.003, 10.35, 11.859], [7.764, 1.218, 13.467], [3.455, 10.267, 8.715], [8.606, 3.568, 15.037], [3.083, 9.046, 11.484], [6.698, 5.622, 6.52], [3.082, 10.198, 5.558], [0.547, 0.26, 10.447], [2.336, 0.606, 7.891], [8.538, 0.209, 12.56], [7.866, 4.524, 6.173], [2.523, 1.886, 18.814], [9.377, 0.523, 6.726], [7.292, 7.122, 6.164], [1.704, 3.716, 6.277], [3.676, 7.601, 5.424], [1.979, 0.696, 6.296], [1.716, 9.322, 12.316], [5.965, 7.535, 12.405], [3.804, 6.419, 7.604], [4.608, 0.813, 9.238], [5.722, 3.497, 12.288], [6.197, 9.929, 10.919], [8.884, 2.026, 6.274], [8.414, 7.812, 9.141], [9.402, 3.874, 8.183], [4.685, 5.792, 8.795], [0.396, 0.261, 6.149], [1.666, 3.643, 10.764], [1.668, 1.557, 12.326], [2.661, 4.949, 5.714], [9.754, 5.168, 9.088], [0.123, 4.007, 5.916], [9.853, 2.95, 11.905], [8.75, 4.162, 11.818], [4.948, 4.99, 12.026], [7.721, 7.686, 10.592], [7.172, 8.71, 6.597], [8.437, 5.107, 14.58], [5.236, 2.161, 11.403], [8.358, 9.813, 6.228], [4.127, 9.036, 6.103], [3.829, 6.07, 6.021], [2.122, 2.226, 5.721], [4.853, 6.57, 11.634], [5.052, 0.644, 10.867], [5.762, 9.239, 5.931], [9.669, 8.803, 9.399], [2.286, 4.378, 19.003], [7.22, 3.25, 18.996], [4.644, 0.979, 16.397], [3.839, 9.48, 23.041], [0.337, 5.599, 24.521], [2.086, 1.644, 24.144], [3.345, 7.492, 17.871], [7.334, 4.236, 23.051], [5.744, 5.846, 20.487], [2.087, 6.896, 24.149], [9.077, 5.646, 22.569], [7.339, 8.044, 24.576], [9.075, 0.396, 22.558], [0.337, 8.042, 24.572], [5.148, 7.225, 19.034], [0.336, 4.233, 23.046], [7.302, 9.81, 20.696], [7.362, 6.995, 20.708], [3.841, 1.886, 20.997], [5.59, 8.366, 22.76], [9.398, 6.18, 15.363], [2.086, 5.645, 22.566], [7.916, 5.264, 18.577], [0.656, 8.377, 19.428], [7.334, 2.791, 24.574], [7.336, 9.482, 23.041], [9.083, 3.12, 22.757], [9.036, 5.797, 20.338], [9.086, 8.366, 22.757], [0.335, 9.481, 23.043], [7.331, 0.349, 24.515], [0.27, 6.923, 20.807], [9.665, 6.588, 17.312], [0.313, 9.784, 20.88], [9.082, 1.645, 24.143], [5.585, 3.119, 22.76], [2.243, 0.561, 20.466], [5.588, 5.648, 22.568], [3.942, 9.843, 20.864], [2.483, 7.313, 19.697], [0.567, 3.188, 18.764], [9.15, 8.917, 16.257], [3.838, 0.346, 24.514], [2.088, 3.116, 22.754], [0.337, 2.789, 24.567], [9.164, 0.843, 20.319], [5.584, 0.396, 22.556], [3.837, 8.041, 24.572], [7.323, 4.439, 20.886], [2.087, 8.366, 22.757], [5.41, 4.529, 18.988], [5.588, 6.895, 24.154], [6.729, 3.331, 17.021], [3.916, 3.23, 19.535], [5.584, 1.642, 24.144], [7.385, 7.274, 17.023], [3.839, 4.776, 20.978], [0.328, 0.348, 24.514], [5.615, 0.593, 20.471], [9.256, 7.63, 19.015], [1.841, 5.614, 20.537], [6.968, 5.771, 14.837], [3.999, 6.133, 16.771], [5.472, 2.013, 19.026], [7.333, 5.599, 24.531], [9.085, 6.896, 24.153], [3.833, 2.788, 24.574], [3.837, 4.233, 23.048], [2.084, 0.394, 22.561], [0.21, 4.382, 20.893], [3.836, 5.598, 24.523], [10.366, 5.134, 18.474], [6.15, 9.621, 15.698], [7.147, 8.347, 18.982], [7.402, 1.778, 20.572], [3.864, 9.21, 16.811], [1.015, 7.512, 17.526], [5.638, 3.171, 13.838], [9.111, 2.481, 18.878], [2.001, 9.856, 18.79], [9.551, 10.302, 16.774], [0.903, 2.568, 16.876], [9.516, 10.252, 18.357], [2.351, 0.696, 17.073], [7.538, 7.978, 15.012], [0.464, 0.077, 16.19], [6.086, 5.461, 16.97], [6.746, 2.053, 15.268], [5.8, 10.022, 18.192], [0.495, 1.752, 20.351], [8.671, 0.929, 16.222], [10.353, 2.309, 14.999], [5.175, 10.083, 16.776], [8.863, 5.228, 13.026]]}, "structure_after_r2SCAN": {"cell_angstrom": [10.5, 10.5, 30.0], "elements": "O O Si O O O O Si O O O Si O O O Si O Si Si O O O O O O O Si O Si Si O O O Si O O Si O Si O Si O O O O Si O O Si O Si O O O O Si O O Si O O Si Si O O Si Si O Si Si O O O Hf O Hf O Hf Hf Hf Hf Hf O O O O O Hf O O O O O O O Hf O Hf O Hf O Hf O O Hf O Hf O Hf O O O Hf O O O O Hf O O O O O Hf O Hf Hf O O O Hf O Hf O O O O Hf O Hf O O O O O Sm O O O O O O P O O Sm Sm O Sm Sm O O O Sm P O", "tags": "0111011001111001111101001101100101010000011001100000110001111011000011011112221212222212111212112221222111221211112221221212112112111111222221211111111111111111111111", "positions_angstrom": [[8.967, 6.445, 8.467], [10.111, 0.12, 13.004], [1.047, 3.117, 12.137], [5.105, 6.763, 10.008], [9.405, 0.626, 8.353], [1.191, 3.776, 13.57], [9.172, 4.998, 10.537], [9.169, 3.607, 6.598], [5.308, 5.463, 5.639], [7.256, 3.689, 11.728], [7.862, 9.271, 12.739], [6.891, 8.663, 11.547], [3.524, 7.532, 11.86], [7.286, 8.563, 8.231], [1.901, 3.538, 7.88], [0.918, 0.196, 12.03], [8.601, 0.399, 10.877], [2.029, 4.342, 9.298], [9.673, 10.405, 9.75], [2.872, 9.32, 9.907], [4.008, 9.13, 7.72], [3.611, 4.732, 9.436], [6.119, 5.39, 8.072], [0.86, 5.498, 9.14], [4.056, 10.364, 11.857], [7.859, 1.329, 13.442], [3.455, 10.267, 8.715], [8.594, 3.705, 15.028], [3.113, 9.07, 11.492], [6.698, 5.622, 6.52], [3.082, 10.198, 5.558], [0.578, 0.27, 10.447], [2.336, 0.606, 7.891], [8.556, 0.291, 12.511], [7.866, 4.524, 6.173], [2.511, 2.143, 18.832], [9.377, 0.523, 6.726], [7.292, 7.122, 6.164], [1.704, 3.716, 6.277], [3.676, 7.601, 5.424], [1.979, 0.696, 6.296], [1.764, 9.364, 12.336], [5.966, 7.598, 12.372], [3.804, 6.419, 7.604], [4.608, 0.813, 9.238], [5.726, 3.527, 12.269], [6.22, 9.953, 10.828], [8.884, 2.026, 6.274], [8.414, 7.812, 9.141], [9.402, 3.874, 8.183], [4.685, 5.792, 8.795], [0.396, 0.261, 6.149], [1.669, 3.583, 10.698], [1.628, 1.586, 12.402], [2.661, 4.949, 5.714], [9.754, 5.168, 9.088], [0.123, 4.007, 5.916], [9.877, 2.981, 11.973], [8.768, 4.19, 11.846], [4.98, 5.029, 11.976], [7.723, 7.68, 10.589], [7.172, 8.71, 6.597], [8.441, 5.235, 14.555], [5.271, 2.183, 11.366], [8.358, 9.813, 6.228], [4.127, 9.036, 6.103], [3.829, 6.07, 6.021], [2.122, 2.226, 5.721], [4.867, 6.606, 11.614], [5.079, 0.666, 10.843], [5.762, 9.239, 5.931], [9.661, 8.816, 9.417], [2.269, 4.618, 19.03], [7.227, 3.48, 19.021], [4.655, 1.16, 16.335], [3.834, 9.782, 23.05], [0.333, 5.9, 24.53], [2.081, 1.945, 24.154], [3.264, 7.692, 17.833], [7.33, 4.538, 23.06], [5.742, 6.098, 20.485], [2.083, 7.197, 24.158], [9.072, 5.948, 22.579], [7.334, 8.345, 24.585], [9.07, 0.697, 22.567], [0.332, 8.343, 24.581], [5.14, 7.41, 18.963], [0.332, 4.534, 23.056], [7.321, 10.1, 20.708], [7.352, 7.258, 20.714], [3.825, 2.158, 21.03], [5.585, 8.667, 22.77], [9.403, 6.313, 15.327], [2.081, 5.947, 22.575], [7.915, 5.478, 18.616], [0.644, 8.633, 19.428], [7.33, 3.092, 24.583], [7.332, 9.783, 23.051], [9.079, 3.421, 22.767], [9.029, 6.054, 20.344], [9.081, 8.667, 22.767], [0.331, 9.782, 23.052], [7.326, 0.65, 24.525], [0.264, 7.188, 20.797], [9.682, 6.803, 17.276], [0.318, 10.047, 20.881], [9.078, 1.947, 24.153], [5.58, 3.421, 22.769], [2.238, 0.822, 20.472], [5.583, 5.949, 22.577], [3.944, 10.115, 20.878], [2.476, 7.558, 19.7], [0.556, 3.424, 18.752], [9.233, 9.03, 16.275], [3.834, 0.648, 24.524], [2.084, 3.418, 22.764], [0.332, 3.091, 24.576], [9.16, 1.109, 20.352], [5.579, 0.698, 22.565], [3.832, 8.342, 24.581], [7.315, 4.707, 20.91], [2.082, 8.668, 22.766], [5.418, 4.739, 19.022], [5.584, 7.196, 24.163], [6.738, 3.509, 17.048], [3.902, 3.482, 19.571], [5.58, 1.943, 24.154], [7.439, 7.42, 16.975], [3.838, 5.055, 20.984], [0.324, 0.65, 24.523], [5.618, 0.857, 20.497], [9.284, 7.818, 18.981], [1.836, 5.876, 20.549], [6.97, 5.9, 14.753], [3.858, 6.294, 16.761], [5.454, 2.243, 19.047], [7.329, 5.901, 24.541], [9.081, 7.198, 24.163], [3.829, 3.09, 24.583], [3.832, 4.534, 23.058], [2.079, 0.695, 22.571], [0.189, 4.658, 20.886], [3.832, 5.9, 24.532], [10.372, 5.339, 18.408], [6.197, 9.826, 15.713], [7.159, 8.598, 18.931], [7.4, 2.059, 20.612], [3.903, 9.368, 16.767], [1.051, 7.745, 17.515], [5.545, 3.221, 13.807], [9.107, 2.678, 18.879], [2.034, 10.088, 18.804], [9.604, 10.438, 16.76], [0.866, 2.779, 16.864], [9.636, 10.41, 18.336], [2.381, 0.929, 17.039], [7.586, 8.125, 14.918], [0.472, 0.246, 16.093], [6.009, 5.658, 16.949], [6.719, 2.13, 15.306], [5.756, 10.288, 18.178], [0.494, 2.017, 20.371], [8.662, 1.017, 16.245], [10.382, 2.429, 14.897], [5.175, 10.271, 16.755], [8.892, 5.306, 13.0]]}, "notes_on_the_results": {"known_limit": "Where our DFT code holds a lanthanide's 4f shell in the core, it uses pslibrary's PAW files with an added f projector. That projector was set by agreement with VASP, so a repeat in VASP isn't wholly independent. "}, "run_times": ["melt and quench of 2 cells with the learned potential PET-MAD, 64 runs (166 atoms): 2,978 to 6,451 s each on 4 vCPUs (AMD EPYC, Intel Xeon).", "r²SCAN relaxation in our DFT code, 128 runs (166 atoms): 169 to 1,270 s each on 16 vCPUs (AMD EPYC, Intel Xeon).", "HSE06 single point in our DFT code, 3 runs (166 atoms): 434 to 578 s each on 16 vCPUs (AMD EPYC)."]}